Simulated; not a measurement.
{"formula": "Y3ScSb4", "space_group": "Cmmm", "property": "band gap", "method": {"name": "HSE06, without phonons or spin–orbit coupling, but for the values that name the coupling", "program": "dft", "known_error": "In our tests HSE06 closed several narrow gaps, of up to 0.3 eV, and an optical one of 0.75 eV. A zero can also be false where the real crystal has a lower symmetry."}, "values": {"band_gap_eV": 0.0, "band_gap_with_spin_orbit_eV": 0.0}, "structure": {"cell": {"a": 8.633, "b": 12.216, "c": 4.319}, "sites": [["Y", "2a", 0, 0, 0], ["Y", "4f", 0.25, 0.25, 0.5], ["Sc", "2b", 0.5, 0, 0], ["Sb", "4h", 0.2598, 0, 0.5], ["Sb", "4i", 0, 0.2549, 0]], "relaxed_in": "r²SCAN+rVV10", "starting_structure": "a calculated one from the Alexandria database"}, "ground_state": {"method": "r²SCAN+rVV10", "program": "dft", "energy_above_hull_meV_per_atom": 14, "band_gap_eV": 0.0, "band_gap_with_spin_orbit_eV": 0.0, "magnetic_order": "none"}, "notes_on_the_results": {"notes": ["When HSE06 is made self-consistent with spin–orbit coupling, there is still no gap."]}, "run_times": {"this_property": ["HSE06 single point with band energies (8 atoms, 105 k-points, bands at 4 k-points): 27 s on 16 vCPUs (AMD EPYC).", "r²SCAN+SOC single point with band energies (8 atoms, 120 k-points, with a search for the band edges over many further k-points): 13 s on 16 vCPUs (AMD EPYC).", "HSE06+SOC single point with band energies (8 atoms, 105 k-points, bands at 1 k-point): 2.1 min on 32 vCPUs (AMD EPYC).", "r²SCAN single point, 2 runs (8 atoms): 7 s (54 k-points) and 11 s (384 k-points) on 4 vCPUs (AMD EPYC).", "r²SCAN single point with band energies (8 atoms, 224 k-points, bands at 168 k-points): 12 s on 16 vCPUs (AMD EPYC).", "Together these used 84 vCPU-minutes."]}}